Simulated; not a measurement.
{"fragment": "EtCp", "formula": "C7H9", "abbreviations": {"EtCp": "ethylcyclopentadienyl, C7H9"}, "face": "Ir(100)", "about": "Part of a network of reactions for the thermal atomic layer deposition of Ir on itself. The slab was cut from the crystal at rev-vdW-DF2's lattice (a = 3.859 Å), and is 7.7 Å thick, with its lowest 60% of atoms held. In rev-vdW-DF2 its surface energy is 22% above that of the lowest face that was tried, (111). In rev-vdW-DF2's tests of this slab with Cl, CO and an adatom, a finer k-mesh than the energies' moved an energy of adsorption by up to 0.009 eV (0.5%), a wider cell (where the site was the same) by 0.02 eV (0.9%), and more held layers by 0.06 eV (3.3%), where the percentages are of those energies' mean size. This face is as it was cut. A real clean Ir(100) takes on a denser, nearly hexagonal top layer, which many adsorbates undo, and which wasn't calculated.", "method": "Plane-wave PAW DFT. rev-vdW-DF2 made the structures and vibrations, from starts that learned potentials proposed, and r²SCAN+rVV10, optB88-vdW and RPBE are single points on those structures. optB88-vdW is close kin to rev-vdW-DF2, so their agreement shows little, and RPBE has no dispersion, so it binds large fragments too weakly. A star marks what is adsorbed. Each fragment is alone in its cell on a clean face, where a film that grows is crowded and rough. Energies are electronic, with no zero-point energy unless they say so. The slab is Ir80, with its lowest 48 atoms held, in a cell of 1.19 nm² by 25 Å, with a dipole correction. Its k-mesh is 2×2 shifted for structures and 3×3 shifted for energies, which are extrapolated from a Gaussian smearing of 0.2 eV. Each energy had a search for lower electronic states. rev-vdW-DF2's also tested for a magnet, and the other methods have spin only where it found one. Free molecules and solids were relaxed in rev-vdW-DF2 too, in cells and meshes of their own, and each method has one cutoff for them and the slab. Atoms count as bonded within 1.22 times the sum of their covalent radii plus 0.1 Å, and hollows of different stacking aren't told apart. Wavenumbers are with the slab held still, so by the reduced mass the stretch of a bond to one of its atoms is too low, by up to about half where that atom is much the lighter.", "search": "The learned potential PET-MAD relaxed 112 starts, which were made by docking it at random sites. It then tried 96 changes to the lowest. Another learned potential relaxed 144 more starts. DFT relaxed 4 of the proposed structures.", "known_errors": ["Against 9 binding energies of H, O and small molecules on Ru, Rh and Ir, derived from measurements, the mean absolute error was 0.33 eV (29% of the mean size) in rev-vdW-DF2, 0.49 (43%) in r²SCAN+rVV10, 0.33 (29%) in optB88-vdW and 0.29 (25%) in RPBE. In rev-vdW-DF2, all of them were too strong. RPBE's error is mostly that of NH₃ and two alkanes, which it binds too weakly or not at all. In rev-vdW-DF2, 7 differences between them of over 0.2 eV (0.61 on average) were 25% off, and 100% had the right sign. So rev-vdW-DF2 missed our pass mark (0.2 eV and 25%, with differences under 50% off and 85% right in sign). Trends between faces are barely tested. No measured case had a halogen, a precursor or a large ligand, or was on Mo or a compound.", "A random 75 early fragments were searched again, about three times as hard and from another seed. In rev-vdW-DF2 that found a state over 0.1 eV lower (3% of a mean formation energy) in 6 of them, by at most 0.8 eV. The larger ones among them had had about 50 to 65 starts on PET-MAD, where later ones have 112."], "first_starts_that_became_something_else_on_PET-MAD": {"cyclo[C(CH2CH3)CCHCHCH]* + H*": 8, "cyclo[C(CH2CH3)CHCCHCH]* + H*": 6}, "formation_energy_eV": {"reaction": "7 CH4(g) → (EtCp)* + 9.5 H2(g)", "rev-vdW-DF2": 3.88, "r²SCAN+rVV10": 4.4, "optB88-vdW": 3.99, "RPBE": 6.4, "range": "2.52 eV, 54% of their mean size (0.52 eV without RPBE)", "signs": "agree"}, "in_rev-vdW-DF2": {"bonded": "C to 1 Ir (×5)", "bonds_to_the_slab_Å": {"C8–Ir(s)": [2.26], "C9–Ir(s)": [2.14], "C11–Ir(s)": [2.16], "C13–Ir(s)": [2.14], "C15–Ir(s)": [2.31]}, "own_bonds_Å": {"C1–C5": 1.54, "C5–C8": 1.51, "C8–C9": 1.49, "C9–C11": 1.51, "C11–C13": 1.5, "C8–C15": 1.44, "C13–C15": 1.47}, "bader_charge_e": -0.11, "bader_charges_e": {"C1": 0.03, "C5": 0.06, "C8": -0.07, "C9": -0.1, "C11": -0.1, "C13": -0.1, "C15": -0.1}, "work_function_eV": {"clean": 5.81, "with_it": 4.75}, "d_band_centre_of_the_bonded_atoms_when_clean_eV": -2.02, "largest_move_of_a_slab_atom_Å": 0.13, "wavenumbers_cm-1": "45 76 82 141 152 209 216 318 363 433 479 579 612 640 741 769 812 830 839 887 898 919 933 942 1010 1017 1028 1120 1178 1217 1224 1257 1281 1295 1352 1370 1419 1444 1449 2899 2944 2964 2999 3011 3017 3020 3036 3095", "structure_Å": "C1 0.00 0.00 4.47; H2 0.63 0.79 4.90; H3 -1.05 0.28 4.63; H4 0.18 -0.93 5.03; C5 0.31 -0.21 2.98; H6 1.36 -0.54 2.86; H7 -0.32 -1.02 2.57; C8 0.08 1.05 2.19; C9 -1.28 1.64 2.04; H10 -2.09 1.23 2.66; C11 -1.13 3.14 2.01; H12 -1.78 3.72 2.68; C13 0.34 3.43 2.05; H14 0.70 4.28 2.64; C15 1.03 2.14 2.15; H16 2.05 2.05 2.53; Ir(s) 1.00 1.02 0.12; Ir(s) -1.76 1.06 0.03; Ir(s) -1.74 3.77 0.04; Ir(s) 0.97 3.81 0.04"}, "run_times": ["a search for a fragment's poses with the learned potential PET-MAD (96 atoms): 1,063 s on 16 vCPUs (Intel Xeon).", "relaxations with a learned potential, and not DFT (96 atoms): 25 s on one shared H100.", "rev-vdW-DF2 relaxation of a slab, 5 runs (80 to 96 atoms): 58 to 365 s each on 16 vCPUs (AMD EPYC, Intel Xeon).", "rev-vdW-DF2 single point on a slab, with a search for lower electronic states, 3 runs (80 to 96 atoms): 29 to 641 s each on 16 vCPUs (AMD EPYC, Intel Xeon).", "r²SCAN+rVV10 single point on a slab, with a search for lower electronic states, 2 runs (80 to 96 atoms): 193 to 1,012 s each on 16 vCPUs (AMD EPYC, Intel Xeon).", "optB88-vdW single point on a slab, with a search for lower electronic states, 2 runs (80 to 96 atoms): 49 to 158 s each on 16 vCPUs (AMD EPYC, Intel Xeon).", "RPBE single point on a slab, with a search for lower electronic states, 2 runs (80 to 96 atoms): 56 to 351 s each on 16 vCPUs (AMD EPYC, Intel Xeon).", "rev-vdW-DF2 force constants of an adsorbate by finite differences in the DFT code, 3 runs (96 atoms): 975 to 1,820 s each on 16 vCPUs (AMD EPYC, Intel Xeon)."]}